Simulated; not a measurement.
{"formula": "NaBa4Mn2O9", "space_group": "P321", "property": "orbital make-up of the electronic states", "method": {"name": "r²SCAN+U (U = 1.7 eV on Mn), with Löwdin's projections of the states", "program": "our DFT code", "known_error": "In our tests on eleven compounds of Cr to Ni, VASP's U, which acts on other orbitals than our DFT code's, gave the d states 1 to 9 points more of the valence edge, in one made the lowest empty state another band's, and moved the d states' centre up by up to 0.4 eV and the anion's p down by up to 0.6 in the five where those were compared, while another choice of orbitals often changes a share by 10 to 60% of itself."}, "notes": ["Our DFT code projects the states on free atoms' orbitals, made orthogonal by Löwdin's method, and our own script averages over energy, so counts and shares are approximate.", "A shell's centre is the mean energy of the middle 80% of its filled states, over all its element's atoms, and its marks are the means around their 10% and 90% points. Its count includes its share of the bonds, so a formally empty shell has one too.", "What a shell has below the lowest energy that is counted, as in the 2s bands of N, O and F, is left out, so its count can be short.", "Energies are from the Fermi level, and states are counted down to −12 eV, or −17 for Ba 5p. A shell may have gaps between its marks, so its centre is a mean and needn't be a level. Weight in a distant band can pull a mark far out, and the centre too.", "The U lowers the filled states of the shell that it acts on and raises the empty ones, so these figures depend on its size.", "Densities of states are of both spins, and are converged to about 5%, except beside narrow peaks and in dips. Those at the Fermi level are averaged over about 0.1 eV, so beside a steep edge they take in its tail.", "The rest of the states lies in shells that aren't named, such as most elements' outer s, or in no orbital, as between the atoms. Most metals' empty p shells aren't projected on, so their neighbours' counts and shares take in part of that weight.", "The empty d shell of Ba is projected on for the shares, and not for the counts.", "The d shell of Ba is wide enough to take in part of the neighbours' states, so its weight at the Fermi level can be too high.", "These states are calculated without spin–orbit coupling, which would split Ba 5p.", "The remaining notes are on the crystal's structure and ground state.", "r²SCAN+U can choose the wrong magnetic order, or give one to a crystal that really has none."], "caution": "The crystal's structure or ground state is in some doubt; see the notes after the results.", "values": {"filled_shells": {"Ba 5p": {"electrons_per_atom": 5.9, "centre_eV": -10.58, "lower_mark_eV": -11.0, "upper_mark_eV": -9.4}, "Mn 3d": {"electrons_per_atom": 4.8, "centre_eV": -3.45, "lower_mark_eV": -4.9, "upper_mark_eV": -0.7}, "O 2p": {"electrons_per_atom": 5.1, "centre_eV": -1.74, "lower_mark_eV": -3.9, "upper_mark_eV": -0.3}}, "states_at_the_fermi_level_per_eV_per_atom": 0.55, "mean_states_per_eV_per_atom_in_ranges_from_the_fermi_level": {"−1.5 to 0 eV": 1.04, "−0.3 to 0 eV": 0.96, "0 to 0.3 eV": 0.23, "0 to 1.5 eV": 0.046}, "shares_at_the_fermi_level_percent": {"O 2p": 78, "Mn 3d": 16, "Ba 5d": 2, "the rest": 4}, "states_at_the_fermi_level_per_eV_per_atom_of_its_element": {"Ba 5d": 0.051, "Mn 3d": 0.72, "O 2p": 0.76}}, "structure": {"cell": {"a": 10.047, "c": 8.206}, "sites": [["Na", "1a", 0, 0, 0], ["Na", "2d", "1/3", "2/3", 0.2437], ["Ba", "3e", 0.3553, 0, 0], ["Ba", "3f", 0.3259, 0, 0.5], ["Ba", "6g", 0.0238, 0.6879, 0.746], ["Mn", "2c", 0, 0, 0.3385], ["Mn", "2d", "1/3", "2/3", 0.5785], ["Mn", "2d", "1/3", "2/3", 0.9067], ["O", "3f", 0.8558, 0, 0.5], ["O", "6g", 0.0074, 0.1619, 0.219], ["O", "6g", 0.1815, 0.5257, 0.7451], ["O", "6g", 0.1823, 0.673, 0.4643], ["O", "6g", 0.1837, 0.6791, 0.0289]], "relaxed_in": "r²SCAN+U (U = 1.7 eV on Mn)", "starting_structure": "a calculated one from the Materials Project"}, "ground_state": {"method": "r²SCAN+U", "program": "our DFT code", "energy_above_hull_meV_per_atom": 0, "magnetic_order": "ferromagnetic"}, "notes_on_the_results": {"notes": ["Within 1.5 eV of the Fermi level the density of states, per eV and atom and averaged over about 0.1 eV, is highest (1.78) at −0.40 eV. It stays above half of that from −0.97 to −0.18 eV. Within 1.5 eV of the Fermi level it is lowest (0.000) at the upper end of that range.", "The remaining notes are on the crystal's structure and ground state.", "The Mn ions lie on a symmetry axis and, by a rough count from the net moment, may have their d level partly filled. Uniform strains that split it led to no clearly lower state, but no run started from a Jahn–Teller distortion that alternates from ion to ion. So r²SCAN+U could have missed a gap that needs such a distortion, or an order of the orbitals or charges.", "The electrons with a U may settle in several states, and this is the lowest that a search found in this cell.", "The ground state's Fermi level lies about 0.2 eV below a gap of about 2.7 eV, with 3 holes between them for every 48 atoms.", "The crystal comes out as a metal with its U, which suits insulators: a U favours moments, and an order of charges or orbitals that would open a gap can be missed."]}, "run_times": {"this_property": ["Our DFT code, r²SCAN+U single point with density of states, 2 runs (48 atoms, 80 k-points, 8×8×8 k-mesh for the density of states, spin-polarised): 10 to 14 min each on 16 vCPUs (AMD EPYC).", "Of these, the runs added for the analysis of the shells (methods run: r²SCAN+U) used 3.7 vCPU-hours.", "Of these, the runs added for the analysis of the Fermi level (methods run: r²SCAN+U) used 2.7 vCPU-hours.", "A calculation may also rest on runs that weren't added for it."]}}